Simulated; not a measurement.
{"film": "amorphous In–Zn oxide (In:Zn = 5:1)", "defect": "one N in place of an O", "series": "N atoms in place of O in amorphous In–Zn oxide (In:Zn = 5:1), from site to site", "method": "Plane-wave PAW DFT in our DFT code, at the one k-point (¼, ¼, ¼) and at the film's own fixed lattice. r²SCAN found the structures, with the middle of a smooth cutoff at 330 eV in the searches and then at 540 eV. HSE06, DD-PBE0 and HISS are single points at those structures, at 510 eV. DD-PBE0 has 1/ε∞ = 0.244 of exact exchange, by the film's calculated ε∞, and HISS is a double range-separated hybrid. An even number of electrons was relaxed without spin, and then tested for a lower magnetic state in r²SCAN, but not in the hybrids. \"HSE06, relaxed\" is no single point, but has each structure converged again in HSE06. At each charge DFT relaxed starting structures about the site. Where a first round of those gave a form of the wanted sort, with an even number of electrons, a learned potential proposed more. The lowest form of that sort was taken, which needn't be the lowest in the cell. Where hops were searched, it then settled, step by step, into any lower minimum that it reaches with its charge kept, either over less than 0.2 eV or, if that minimum is no hop away, by a way no higher than its lowest hop. The film wasn't annealed about it. At −1 it's the ion N³⁻ at the chosen O's site, or within 2.5 Å of it. At 0 that N has one hole, and at +1 it's bonded to a neighbouring O, wherever the two then lie. A lone N with two holes, or one that is bonded to several O, wasn't searched. A single hole counts as trapped if two atoms have at least 0.45 of its spin in r²SCAN, by Hirshfeld's moments. r²SCAN tends to spread a hole, and to distort the film too little about it. It may find none where a hybrid would, and the hybrids' single points may bind one too weakly. That, or a missed form, would make the correlation energy U too low. A formation energy has the Fermi level at the same method's conduction edge, counts N from ½N₂ and O from ½O₂ at rest, and has Kumagai and Oba's correction for a charge's images. A level (q/q′) is the Fermi level at which those charges' lowest forms tie. Unless they say otherwise, levels are counted from the same method's conduction edge in the perfect cell, with its atoms at rest, so a positive one is in the band. The valence edge is that cell's highest filled level, and a level under it means that the holes would rather be in the band. Two charges' forms may lie at different places, and what is calculated from both then includes the energy of that move. The edges are from a 2×2×2 mesh through Γ. Electrons that spread over more than a quarter of the atoms are the band's, and give no value. Atoms' charges and spins, lengths and harmonic wavenumbers are r²SCAN's, the last with all but the defect's own atoms held. A free energy adds the ideal gases, those atoms' modes and an O₂'s spin states, less the chosen O's three modes for each O of the film that those atoms include or replace, and no other change in the film's vibrations or edges. To see whether the glass itself had relaxed, each of r²SCAN's forms was undone and relaxed, which can miss a gain. A form one hop away wasn't, and may include one. It's the end of a hop that was recorded, and others may end lower. In, Ga and Zn count as bonded to O, F or N within 2.65, 2.35 and 2.5 Å, and to Cl within 0.35 more. Two anions are bonded within 2.1 Å, or 2.3 with Cl. A metal's count of O leaves out an added O₂. Its bond to O is broken or made if it passes that length by 0.15 Å on both sides. Coordinates are in Å from the middle of the defect's anions, or from the O that has most of a lone hole, as are a form's distances to the chosen site and to other forms. The film's change leaves out any atom that is added or taken out, with its bonds.", "film's_making": "The film is modelled by 7 cubic, periodic and stoichiometric cells of 174 atoms, with no surface and no hydrogen of their own. A learned potential cooled each from a melt, at 30 K/ps from 1,900 to 700 K, at no pressure. Most compositions were cooled more slowly, but those like this one then tend to crystallise. 1 more of this film's cells was dropped for beginning to crystallise. r²SCAN relaxed the cells to zero pressure, though a cube keeps a shear stress of about 1 GPa, and aged them: it put a vacancy (neutral, and +2) or a proton at each O, or a hydride beside each metal atom, relaxed, undid that and relaxed again, and kept any form that was over 0.04 eV lower with no O–O or metal–metal bond. A wider search can still find lower ones. A sputtered or ALD film isn't made so, and its structure may differ.", "known_errors": "At 30 sites of ten such defects in three compositions, r²SCAN's search was repeated with up to twice the starts and other random shakes. Of their 55 forms, 51 kept their energy within 0.05 eV. The other four differed by 0.3 to 0.5 eV (20 to 35% of r²SCAN's mean gap), two each way, so a search can miss a lower form. In cells four times as large, relaxed again in r²SCAN at the lower cutoff and with no new search, 55 formation energies moved by 0.13 eV, and 39 levels by 0.12 (root mean squares; both about 9% of that gap). Those of charged added O, of two holes and of two trapped electrons moved by up to 0.5. At the same structures, 16 r²SCAN levels differed in VASP by 0.04 eV, and 47 formation energies by 0.08 (root mean squares; 3 and 6% of that gap). From each method's conduction edge, 27 two-electron levels of added O, and of N, F or Cl in an O's place, lay on average 0.60 eV higher in r²SCAN than in the RPA with G₀W₀'s edge, and 0.42 higher in HSE06 (20 and 14% of G₀W₀'s gap). DD-PBE0's and HISS's differed from the RPA's by 2 and 4% of it (root mean squares).", "lab_check": "No energy or level of this defect in an amorphous film was compared with a measurement, so those and their trends with composition are unchecked. In crystals, the enthalpies of making Zn₃N₂, GaN and InN from their metals' oxides and N₂, with O₂ given off, were compared with measured ones, at 298 K and with r²SCAN's harmonic modes. HSE06's were 8% too low (0.39 eV for each N; a root mean square), which misses our bar of 0.2 eV, DD-PBE0's 8%, r²SCAN's 6% and HISS's 3%. HSE06's changes between metals were off by 22% of the measured changes, within our bar of 50%. In crystalline ZnO, the (0/−1) level's depth under the conduction edge was compared with a measured optical threshold. HSE06's was 45% too shallow (0.95 eV), which misses our bar of 0.3 eV, r²SCAN's 72%, DD-PBE0's 30% and HISS's 27%, though a threshold can overstate a level's depth. There HSE06 puts most of the neutral form's hole on N, as is observed. The level's change between oxides is unchecked. HSE06's gap of amorphous InGaZnO₄ is 21% under measured ones, and DD-PBE0's and HISS's are 8 to 9% over.", "cell": {"atoms": "In60 Zn12 O102", "side_Å": 13.24, "film's_density_g/cm³": 6.63}, "site": "cell 5, site 113 (In3), an O that was chosen at random, apart from its cell's others, though its defect then led to a lower form of the cell", "that_O_in_the_perfect_film": {"its_metals_(and_how_many_O_each_has)": "In at 2.04 Å (5 O), In at 2.07 Å (6 O), In at 2.11 Å (5 O)", "Bader_charge_e": -1.26, "electron's_potential_energy_over_the_mean_at_O_eV": 0.34, "atoms_within_3.5_Å_of_it_xyz": "O 0.00 0.00 0.00; In -0.02 0.69 1.92; In -0.18 -1.79 -1.02; In -1.82 0.88 -0.60; O -0.90 2.34 0.74; O -0.81 -2.67 0.78; O 0.11 2.01 -2.11; O -2.27 -1.07 -1.63; O 2.03 -2.15 -0.92; O 0.16 -0.73 -3.04; O -3.07 -0.23 0.78; Zn -2.20 -1.78 1.74; O 1.76 1.61 2.50; In 0.42 3.39 -0.66"}, "cell's_gap_eV": {"r²SCAN": 0.8, "HSE06": 1.85, "DD-PBE0": 2.48, "HISS": 2.74, "HSE06, relaxed": 1.9}, "calculated_static_permittivity_in_the_correction": 15.4, "charges": [{"charge": "+1", "starting_structures": "33", "it_is": "N bonded to an O", "bonds": ["O–N at 1.543 Å"], "its_anions": [{"atom": "O", "its_metals_(and_how_many_O_each_has)": "Zn at 1.95 Å (4 O), In at 2.28 Å (5 O)", "Bader_charge_e": -0.89}, {"atom": "N", "its_metals_(and_how_many_O_each_has)": "In at 2.08 Å (4 O), In at 2.08 Å (5 O), In at 2.22 Å (4 O)", "Bader_charge_e": -0.92}], "from_the_chosen_site_Å": 1.44, "film's_change": {"furthest_move": "O by 0.78 Å", "move_over_0.5_Å": "1 O", "bonds_broken": "1 In–O"}, "atoms_within_3.5_Å_xyz": "O -0.24 -0.70 0.23; N 0.24 0.70 -0.23; In 0.47 -0.47 -1.93; Zn -1.84 -0.41 1.30; In 0.50 1.92 1.43; In -1.36 1.94 -1.14; O -1.75 0.08 -2.31; O -2.79 0.95 0.14; Zn 2.67 -1.68 0.22; O 2.58 -0.94 -1.60; Zn 0.70 -1.33 2.96; O 1.12 0.59 3.09; O 1.69 -2.43 1.75; O -0.33 3.47 0.11; O -1.19 -0.86 3.17", "its_own_atoms'_wavenumbers_cm⁻¹": [803, 670, 440, 398, 253, 208], "highest_filled_Kohn–Sham_level,_where_it's_over_the_valence_edge_and_lies_at_the_defect,_from_the_conduction_edge_eV": {"r²SCAN": -0.39, "HSE06": -1.29, "DD-PBE0": -1.93, "HISS": -2.17, "HSE06, relaxed": -1.25}, "formation_energy_eV": {"r²SCAN": 4.6, "HSE06": 4.61, "DD-PBE0": 4.91, "HISS": 5.24, "HSE06, relaxed": 4.64}, "of_which_the_images'_correction_in_r²SCAN_eV": 0.09, "to_add_for_a_free_energy_eV": {"against": "1 bar of N₂ and 0.2 bar of O₂"}}, {"charge": "0", "starting_structures": "14, of which 1 shared their charge with a band, or had no bond to hold it", "its_anions": [{"atom": "N", "its_metals_(and_how_many_O_each_has)": "In at 2.07 Å (4 O), In at 2.09 Å (5 O), In at 2.15 Å (4 O)", "Bader_charge_e": -1.12, "spin": 0.76}], "atoms_with_at_least_0.1_of_the_hole's_spin": [{"atom": "N", "its_metals_(and_how_many_O_each_has)": "In at 2.07 Å (4 O), In at 2.09 Å (5 O), In at 2.15 Å (4 O)", "Bader_charge_e": -1.12, "spin": 0.76, "is_the_defect's_own_atom": true}, {"atom": "O", "its_metals_(and_how_many_O_each_has)": "Zn at 1.91 Å (4 O), In at 2.12 Å (5 O), In at 2.17 Å (6 O)", "Bader_charge_e": -1.26, "spin": 0.1, "from_the_first_Å": 2.74, "is_the_defect's_own_atom": false}], "from_the_chosen_site_Å": 0.15, "film's_change": {"furthest_move": "In by 0.09 Å"}, "atoms_within_3.5_Å_xyz": "N 0.00 0.00 0.00; In 0.01 0.85 1.89; In -0.13 -1.70 -1.21; In -1.81 0.95 -0.68; O -0.86 2.47 0.64; O -0.80 -2.55 0.62; O 0.16 2.08 -2.17; O -2.27 -0.99 -1.76; O 2.09 -2.06 -1.06; O -3.10 -0.13 0.69; Zn -2.17 -1.66 1.63; O 0.20 -0.62 -3.18; O 1.80 1.75 2.43", "formation_energy_eV": {"r²SCAN": 4.67, "HSE06": 4.71, "DD-PBE0": 4.71, "HISS": 4.79, "HSE06, relaxed": 4.71}}, {"charge": "−1", "starting_structures": "26", "it_is": "a nitride ion", "its_anions": [{"atom": "N", "its_metals_(and_how_many_O_each_has)": "In at 2.14 Å (4 O), In at 2.24 Å (5 O), In at 2.28 Å (4 O), In at 2.33 Å (4 O), In at 2.48 Å (5 O)", "Bader_charge_e": -1.53}], "from_the_chosen_site_Å": 0.93, "film's_change": {"furthest_move": "In by 1.15 Å", "move_over_0.5_Å": "1 In and 4 O", "bonds_broken": "5 In–O", "bonds_made": "4 In–O"}, "atoms_within_3.5_Å_xyz": "N 0.00 0.00 0.00; In 0.34 -0.59 2.03; In -0.47 -2.12 -0.57; In -2.26 0.28 0.13; In 1.13 0.34 -2.01; In -0.06 2.46 0.25; O -1.52 1.64 1.56; O -0.20 -1.16 -2.58; O 0.26 2.22 -1.78; O -0.83 -2.42 1.53; O 1.67 -2.71 -0.31; O -2.67 -1.61 -0.97; O 1.97 2.75 0.87", "its_own_atoms'_wavenumbers_cm⁻¹": [557, 452, 407], "highest_filled_Kohn–Sham_level,_where_it's_over_the_valence_edge_and_lies_at_the_defect,_from_the_conduction_edge_eV": {"r²SCAN": -0.61, "HSE06": -1.44, "DD-PBE0": -2.07, "HISS": -2.23, "HSE06, relaxed": -1.45}, "formation_energy_eV": {"r²SCAN": 4.9, "HSE06": 4.81, "DD-PBE0": 4.54, "HISS": 4.89, "HSE06, relaxed": 4.76}, "of_which_the_images'_correction_in_r²SCAN_eV": 0.07, "to_add_for_a_free_energy_eV": {"against": "1 bar of N₂ and 0.2 bar of O₂", "100 °C": -0.07}}], "between_the_charges'_forms_in_r²SCAN_Å": {"+1 and 0": 1.3, "+1 and −1": 2.3, "0 and −1": 1.1}, "levels_from_the_conduction_edge_eV": {"(+1/−1)": {"r²SCAN": 0.15, "HSE06": 0.1, "DD-PBE0": -0.19, "HISS": -0.18, "HSE06, relaxed": 0.06}, "(+1/0)": {"r²SCAN": 0.07, "HSE06": 0.1, "DD-PBE0": -0.19, "HISS": -0.46, "HSE06, relaxed": 0.07}, "(0/−1)": {"r²SCAN": 0.23, "HSE06": 0.1, "DD-PBE0": -0.18, "HISS": 0.1, "HSE06, relaxed": 0.05}}, "those_levels_over_the_valence_edge_eV": {"(+1/−1)": {"r²SCAN": 0.95, "HSE06": 1.94, "DD-PBE0": 2.29, "HISS": 2.57, "HSE06, relaxed": 1.96}, "(+1/0)": {"r²SCAN": 0.87, "HSE06": 1.94, "DD-PBE0": 2.28, "HISS": 2.29, "HSE06, relaxed": 1.97}, "(0/−1)": {"r²SCAN": 1.03, "HSE06": 1.95, "DD-PBE0": 2.3, "HISS": 2.85, "HSE06, relaxed": 1.95}}, "correlation_energy_U,_the_second_electron's_level_less_the_first's_eV": {"r²SCAN": 0.16, "HSE06": 0.0, "DD-PBE0": 0.01, "HISS": 0.56, "HSE06, relaxed": -0.02}, "stablest_of_these_charges_at_the_conduction_edge,_before_any_hop": {"r²SCAN": "+1", "HSE06": "+1", "DD-PBE0": "−1", "HSE06, relaxed": "+1"}, "those_methods_agree_on_it": false, "formation_energy_of_this_site's_bare_vacancy,_before_any_settling_elsewhere,_by_charge_eV": {"+2": {"r²SCAN": 2.53, "HSE06": 2.75, "DD-PBE0": 3.31, "HISS": 4.01, "HSE06, relaxed": 2.8}, "0": {"r²SCAN": 3.07, "HSE06": 2.93, "DD-PBE0": 2.94, "HISS": 3.56, "HSE06, relaxed": 2.92}}, "energy_of_filling_it_from_½N₂,_with_electrons_at_the_conduction_edge_eV": {"from charge 0 to −1": {"r²SCAN": 1.83, "HSE06": 1.88, "DD-PBE0": 1.59, "HISS": 1.33, "HSE06, relaxed": 1.84}, "from charge +2 to −1": {"r²SCAN": 2.38, "HSE06": 2.06, "DD-PBE0": 1.22, "HISS": 0.88, "HSE06, relaxed": 1.96}}, "notes": ["Adding this defect and undoing it lowered the cell by 0.44 eV in r²SCAN, so the search began again from the lower cell, in which the chosen O may have moved, and all values are counted from that.", "At charge −1, a lower form was kept from the search before that. Its film's change may include the difference between the two cells.", "At charge −1, the film doesn't go back once the defect is undone, but in r²SCAN stays 0.45 eV over where it began."], "note_on_the_runs": "A run of rough relaxations has up to four, with the time of all and the steps of the longest.", "run_times": ["rough r²SCAN relaxations of a search, in our DFT code, 74 runs (174 atoms): 58 to 3,063 s each on 4 vCPUs (AMD EPYC, Intel Xeon).", "relaxations with a learned potential, and not DFT, 4 runs (174 atoms): 7 to 10 s each on one shared H100.", "r²SCAN relaxation and single point, in our DFT code, 7 runs (174 atoms): 227 to 625 s each on 8 vCPUs (AMD EPYC, Intel Xeon).", "single points in HSE06, DD-PBE0, HISS, with the search for lower states, in our DFT code, 4 runs (174 atoms): 41 to 134 s each on one H100.", "HSE06 relaxation and single point, in our DFT code, 4 runs (174 atoms): 22 to 58 s each on one H100.", "r²SCAN force constants by finite differences, in our DFT code, 3 runs (174 atoms): 171 to 714 s each on 8 vCPUs (AMD EPYC).", "the molecule N₂ in each method, with its modes, in our DFT code (2 atoms): 167 s on 8 vCPUs (AMD EPYC).", "the molecule O₂ in each method, in our DFT code (2 atoms): 76 s on one H200.", "rough r²SCAN relaxations of a search, in our DFT code (174 atoms): 108 s on 8 vCPUs (AMD EPYC).", "single points in r²SCAN, HSE06, DD-PBE0, HISS, with the search for lower states, in our DFT code (174 atoms): 142 s on one H100.", "single points in HSE06, with the search for lower states, in our DFT code (174 atoms): 41 s on one H100."]}